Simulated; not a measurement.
{"material": "amorphous Zr₈₈Y₁₂ oxide", "nominal_atomic_percent": {"O": 65.99, "Y": 4.08, "Zr": 29.93}, "how_its_cells_were_made": "The learned potential PET-MAD-S 1.6 cooled 6 melts of about 100 atoms (starting temperature 3600 to 4100 K) at 79 to 89 K/ps, with its pressure corrected to DFT's, to 45% of their starting temperature, and then to 300 K in a few ps. VASP, in r²SCAN+rVV10 without spin, then relaxed each glass's atoms and volume at 0 K. Springs kept the hot anions from pairing. So fast a quench leaves more disorder than a real glass has, and the composition may really crystallise or unmix.", "cell": "Number 3 of 6. One cell's values scatter about the glass's.", "atoms_in_the_cell": {"O": 66, "Y": 4, "Zr": 30}, "structure": {"method": "A learned potential's quench, last relaxed in r²SCAN+rVV10 by our DFT code.", "cubic_cell_side_angstrom": 10.676, "positions_angstrom": {"O": [[0.76, 4.91, 10.37], [6.73, 8.99, 9.2], [10.4, 3.76, 3.7], [9.92, 8.88, 1.17], [10.13, 2.36, 0.41], [1.32, 3.33, 8.55], [5.5, 10.16, 4.68], [1.17, 0.65, 1.27], [9.45, 8.87, 9.37], [4.15, 10.65, 8.08], [1.62, 10.4, 9.04], [2.8, 10.19, 4.53], [7.61, 9.9, 2.7], [5.92, 9.13, 0.91], [7.99, 2.92, 9.45], [7.87, 4.97, 5.06], [4.19, 8.61, 9.57], [9.51, 3.59, 7.17], [8.24, 0.37, 0.07], [7.51, 3.1, 3.14], [1.18, 7.33, 8.57], [8.28, 9.04, 5.29], [1.54, 5.29, 6.9], [0.9, 7.21, 4.52], [7.46, 1.36, 5.4], [10.54, 9.13, 6.8], [1.84, 8.42, 1.97], [5.87, 7.37, 4.35], [3.66, 10.13, 0.74], [0.21, 6.12, 1.85], [3.65, 6.14, 2.2], [3.4, 4.26, 10.67], [2.47, 6.74, 10.65], [2.33, 8.68, 6.4], [4.21, 8.8, 2.87], [1.38, 1.39, 3.86], [9.26, 5.45, 9.03], [8.91, 6.88, 3.4], [2.04, 1.41, 6.33], [3.95, 3.76, 7.99], [6.48, 5.28, 8.87], [5.36, 6.7, 10.67], [6.93, 3.39, 7.08], [3.54, 6.55, 4.94], [3.93, 1.11, 2.71], [4.84, 3.45, 3.29], [3.79, 6.44, 7.97], [4.91, 1.83, 5.77], [2.6, 3.71, 5.06], [6.04, 3.57, 0.38], [6.01, 1.2, 1.23], [5.32, 4.75, 5.44], [8.61, 4.29, 1.1], [9.23, 1.35, 2.6], [10.62, 9.81, 3.89], [10.02, 1.46, 8.59], [6.65, 5.63, 2.39], [8.2, 7.05, 0.27], [7.16, 7.11, 7.17], [10.03, 1.09, 5.7], [4.28, 1.82, 10.04], [5.09, 8.71, 6.8], [7.78, 10.45, 7.3], [9.39, 6.72, 6.51], [6.27, 1.29, 8.43], [2.23, 3.31, 2.01]], "Y": [[0.53, 3.12, 5.82], [10.47, 0.11, 10.29], [2.67, 1.65, 8.43], [10.38, 6.97, 10.34]], "Zr": [[7.93, 2.2, 1.03], [6.51, 3.13, 4.92], [4.31, 2.75, 1.29], [2.43, 5.14, 9.1], [8.76, 0.14, 4.22], [2.39, 10.29, 2.43], [5.63, 10.3, 2.6], [3.53, 5.05, 6.29], [6.98, 5.5, 0.38], [8.77, 4.8, 3.08], [5.76, 0.05, 6.66], [7.95, 9.07, 0.49], [3.33, 1.94, 4.53], [5.19, 10.52, 9.98], [8.34, 1.74, 7.57], [8.64, 8.72, 7.55], [5.76, 3.21, 8.95], [0.69, 7.12, 6.45], [2.0, 5.26, 1.42], [3.91, 7.91, 0.93], [5.6, 7.31, 8.61], [0.39, 2.26, 2.31], [7.72, 7.2, 4.97], [0.97, 10.42, 5.6], [10.13, 3.54, 9.4], [8.1, 5.14, 7.41], [2.57, 8.82, 8.39], [4.08, 8.53, 5.02], [0.03, 7.92, 2.88], [5.01, 5.64, 3.57]]}}, "density": {"method": "The volume that VASP's r²SCAN+rVV10 gave after the learned potential's quench.", "known_error": "It was 4% from the measured density (root mean square) in 45 oxide glasses and dense films.", "g_per_cm3": 5.66}, "thermal_conductivity": {"method": "Calculated by the harmonic theory of Allen and Feldman, in r²SCAN+rVV10 without spin, by our plane-wave PAW DFT code. That relaxed the cell's atoms again at its volume, to 0.003 eV/Å, and found its force constants by perturbation theory, at 500 eV and Γ. They were interpolated to 4×4×4 wavevectors, with the long-ranged forces of the Born charges. A mode's diffusivity sums its couplings to the others by the heat flux, and we gave that sum's delta function a Gaussian's standard deviation of 1.1 meV, which is four spacings of the lower half of the modes. The modes have Bose–Einstein statistics, and the structure is frozen at every temperature. Anharmonicity, the long free paths of sound waves, any electrons' heat and a film's interfaces are left out.", "known_error": "It usually reads low, and it failed its check on films. For about 55 bulk oxide glasses at room temperature, it gave a median 0.8 of the measured value, and 0.65 to 1.1 for eight in ten. About a quarter of those were measured as diffusivities, which we multiplied by our own heat capacities. For 19 oxide and nitride films the median was 0.8 too, but that range was 0.5 to 1.6, and it predicted the changes between one laboratory's films no better than assuming none. In–Zn and In–Ga–Zn oxides read 0.45 to 0.75, and no oxide of Hf or Zr could be checked. Other temperatures are nearly unchecked, and the cold values can be much lower still, as Si₃N₄'s was at 100 K.", "at_300_k_w_per_m_k": 1.1, "along_x_y_and_z_at_300_k_w_per_m_k": [1.12, 1.16, 1.03], "by_temperature_w_per_m_k": {"100 K": 0.523, "150 K": 0.755, "200 K": 0.917, "250 K": 1.03, "300 K": 1.1, "400 K": 1.2, "500 K": 1.25, "600 K": 1.28}}, "dielectric_response": {"method": "Perturbation theory in r²SCAN+rVV10 by our DFT code, on a shifted 2×2×2 mesh, with the ions' part from the harmonic modes at Γ. One soft mode can dominate that part in a cell.", "known_error": "These weren't themselves checked against measurements. In 356 oxide cells both constants were a median 2% above those of a method in VASP, whose static constant erred by about 25% against measured oxides. That one was 1.6 to 1.8 times too high for five of nine films with much La or Zr, and only 0.4 to 0.6 of the four highest measured constants, those of Nb₂O₅, SrTa₂O₆, LaLuO₃ and a bismuth borate.", "electronic_dielectric_constant": 4.82, "static_dielectric_constant": 26.7, "mean_born_charges_e": {"O": -2.62, "Y": 4.07, "Zr": 5.22}}, "run_times": ["r²SCAN+rVV10 relaxation, perturbation theory with a field and Allen–Feldman sums in our DFT code (100 atoms): 571 s on 16 vCPUs (AMD EPYC)."]}